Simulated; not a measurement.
{"formula": "SrAu2InAl", "space_group": "P4/nmm", "property": "surface energy and work function", "of": {"face": "(0 0 1)", "terminations": ["Au, with Sr at 1.12 Å beneath it as cut", "2 In, with Au at 1.72 Å beneath it as cut"]}, "method": {"name": "r²SCAN on a slab", "program": "dft", "known_error": "In our r²SCAN tests, work functions were 0.2 eV too low on average and up to 0.7 (37 faces of 16 crystals), and five elements' mean surface energies within 21% of measurement; compounds' are untested."}, "notes": ["The surface stress is rough: in our test on one face of a metal, it went from 0.8 to 1.9 N/m with the mesh and the thickness.", "The cut breaks 19.1 Au–In (2.86 Å) and 19.1 Sr–In (3.65 Å) bonds per nm², for the two new faces together.", "The slab's two sides differ, so its energy and stress are their means, and any pair of numbers is in the order of the terminations.", "The slab is bare and stoichiometric. A learned potential (PET-OMat) chose its cut and starting positions, from which r²SCAN relaxed it, with its middle held. A reconstruction may have been missed, and no other thickness was tried.", "The values leave out spin–orbit coupling."], "structure": {"origin_choice": 2, "cell": {"a": 4.581, "c": 10.913}, "sites": [["Sr", "2c", 0.25, 0.25, 0.2398], ["Au", "2a", 0.75, 0.25, 0], ["Au", "2c", 0.25, 0.25, 0.6575], ["In", "2b", 0.75, 0.25, 0.5], ["Al", "2c", 0.25, 0.25, 0.8881]], "relaxed_in": "r²SCAN", "starting_structure": "a calculated one from the Open Quantum Materials Database", "slab": {"atoms": 10, "thickness_A": 10.9, "surface_cell": {"a": 4.58, "b": 4.58, "gamma": 90.0}}}, "values": {"mean_surface_energy_J_per_m2": 0.94, "work_function_eV": [3.73, 4.05], "mean_tensile_surface_stress_averaged_over_directions_N_per_m": 0.9, "outer_atoms_move_out_from_slab_middle_A": [{"Au": -0.14}, {"In": 0.09}]}, "ground_state": {"method": "r²SCAN", "program": "dft", "energy_above_hull_meV_per_atom": 0, "magnetic_order": "none"}, "notes_on_the_results": {"notes": ["Another cut of this face gives 0.99 J/m², as the mean of its two sides."]}, "run_times": {"this_property": ["The learned potential PET-OMat, first guess at the structure, which DFT may not use (10 atoms): 8 s on 4 vCPUs (AMD EPYC).", "The learned potential PET-OMat, screening and relaxations of candidate slabs, 3 runs (at most 112 atoms): from 24 s (1 face) to 6.2 min (13 faces) on 16 vCPUs, summing to 7.4 min.", "r²SCAN relaxation in a fixed cell, 4 runs (cell with vacuum): from 12 s (10 atoms, 64 k-points, 4 steps) to 3.0 min (40 atoms, 18 k-points, 6 steps) on 16 vCPUs (Intel Xeon), summing to 5.0 min.", "r²SCAN single point, 7 runs: from 12 s (20 atoms, 486 k-points) to 44 s (40 atoms, 45 k-points, cell with vacuum) on 16 vCPUs, summing to 2.8 min.", "r²SCAN single point (10 atoms, 144 k-points, cell with vacuum): 41 s on 4 vCPUs (Intel Xeon).", "Together these used 4.1 vCPU-hours.", "These runs were for 4 cuts of its faces together."]}}